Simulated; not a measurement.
{"series": "Wet etching by HF, with no further water molecules: SiF₃ bound to N", "what_changes": "the group that leaves", "about": "These values are gathered from the members' own records, and the series may have further members that aren't given here. A pair of members is compared in the methods that have both. The methods disagree on it if two put it in opposite orders, each by more than any stated margin, and it's otherwise too close to tell if one is within that margin. Signs are counted likewise. A percentage is null where the mean size is within the margin. Agreement between methods doesn't show that they're right.", "quantities": [{"quantity": "the free-energy barrier at 25 °C, in kJ/mol, as the largest rise from the separate reactants, their complex or an intermediate", "methods_and_checks": ["Each cluster is a free molecule, whose name gives the bond that breaks after a dash, or as atoms 1 and 2 of its SMILES, and one step's rate isn't a film's etch rate. The functionals' values are def2-TZVPD single points by PySCF 2.15.1, in SMD water unless another continuum is named, on B3LYP-D4's structures, which a learned potential proposed, and with B3LYP-D4's vibrations. Any CCSD(T) is Psi4 1.11's DLPNO, with MP2's correction to the basis limit and ωB97M-V's solvation. The separate reactants are the cluster alone, and the etchant with its waters, each at 1 mol/L but for water, which is pure. Every method's barrier is along the path whose top is the lowest found by ωB97M-V, though it may start from a minimum beside that path, and every method's highest free energy is on that same path, which needn't be the lowest by the other methods. These calculations missed their check against measurements. ωB97M-V's barriers are 13 kJ/mol (17%) off on average for molecules in water, and order 49 of 53 clearly different pairs rightly, but its differences are about as far off as the measured ones are large. Against films' etch rates it's 27 kJ/mol (30%) off for Si, Ge and their compounds, and 44 (54%) too low for metals' oxides. It orders only 24 of 35 clear pairs of films rightly, and wrongly makes nitride faster than silica in dilute HF, and Ge slower than Si in H₂O₂."], "members": [{"member": "SiF₃–NHSiH₃", "note": "Associative.", "ωB97M-V": 82.3, "PBE0-D3(BJ)": 79.2, "r²SCAN-D4": 71.3, "LC-ωPBE-D3(BJ)": 80.5, "CCSD(T)": 92.4, "ωB97M-V in C-PCM": 85.9}, {"member": "SiF₃–N(SiH₃)₂", "note": "Associative.", "ωB97M-V": 96.1, "PBE0-D3(BJ)": 93.2, "r²SCAN-D4": 85.1, "LC-ωPBE-D3(BJ)": 94.1, "CCSD(T)": 107.8, "ωB97M-V in C-PCM": 99.4}], "agreement": {"margin": 4.0, "all methods": {"on_each_member's_sign": {"agree": 2, "disagree": 0}, "on_each_pair's_order": {"agree": 1, "disagree": 0}}, "PBE0-D3(BJ) against ωB97M-V": {"on_each_member's_sign": {"agree": 2, "disagree": 0}, "on_each_pair's_order": {"agree": 1, "disagree": 0}, "mean_difference": -3.0, "mean_absolute_difference_as_percent_of_the_mean_size": 3.4, "mean_absolute_difference_in_changes_between_members_as_percent_of_their_mean_size": 1.4}, "r²SCAN-D4 against ωB97M-V": {"on_each_member's_sign": {"agree": 2, "disagree": 0}, "on_each_pair's_order": {"agree": 1, "disagree": 0}, "mean_difference": -11.0, "mean_absolute_difference_as_percent_of_the_mean_size": 12.3, "mean_absolute_difference_in_changes_between_members_as_percent_of_their_mean_size": 0.0}, "LC-ωPBE-D3(BJ) against ωB97M-V": {"on_each_member's_sign": {"agree": 2, "disagree": 0}, "on_each_pair's_order": {"agree": 1, "disagree": 0}, "mean_difference": -1.9, "mean_absolute_difference_as_percent_of_the_mean_size": 2.1, "mean_absolute_difference_in_changes_between_members_as_percent_of_their_mean_size": 1.4}, "CCSD(T) against ωB97M-V": {"on_each_member's_sign": {"agree": 2, "disagree": 0}, "on_each_pair's_order": {"agree": 1, "disagree": 0}, "mean_difference": 10.9, "mean_absolute_difference_as_percent_of_the_mean_size": 12.2, "mean_absolute_difference_in_changes_between_members_as_percent_of_their_mean_size": 11.6}, "ωB97M-V in C-PCM against ωB97M-V": {"on_each_member's_sign": {"agree": 2, "disagree": 0}, "on_each_pair's_order": {"agree": 1, "disagree": 0}, "mean_difference": 3.45, "mean_absolute_difference_as_percent_of_the_mean_size": 3.9, "mean_absolute_difference_in_changes_between_members_as_percent_of_their_mean_size": 2.2}}}, {"quantity": "the path's highest free energy above the separate reactants at 25 °C, in kJ/mol", "methods_and_checks": ["Each cluster is a free molecule, whose name gives the bond that breaks after a dash, or as atoms 1 and 2 of its SMILES, and one step's rate isn't a film's etch rate. The functionals' values are def2-TZVPD single points by PySCF 2.15.1, in SMD water unless another continuum is named, on B3LYP-D4's structures, which a learned potential proposed, and with B3LYP-D4's vibrations. Any CCSD(T) is Psi4 1.11's DLPNO, with MP2's correction to the basis limit and ωB97M-V's solvation. The separate reactants are the cluster alone, and the etchant with its waters, each at 1 mol/L but for water, which is pure. Every method's barrier is along the path whose top is the lowest found by ωB97M-V, though it may start from a minimum beside that path, and every method's highest free energy is on that same path, which needn't be the lowest by the other methods. These calculations missed their check against measurements. ωB97M-V's barriers are 13 kJ/mol (17%) off on average for molecules in water, and order 49 of 53 clearly different pairs rightly, but its differences are about as far off as the measured ones are large. Against films' etch rates it's 27 kJ/mol (30%) off for Si, Ge and their compounds, and 44 (54%) too low for metals' oxides. It orders only 24 of 35 clear pairs of films rightly, and wrongly makes nitride faster than silica in dilute HF, and Ge slower than Si in H₂O₂."], "members": [{"member": "SiF₃–NHSiH₃", "ωB97M-V": 82.3, "PBE0-D3(BJ)": 79.2, "r²SCAN-D4": 71.3, "LC-ωPBE-D3(BJ)": 80.5, "CCSD(T)": 92.4, "ωB97M-V in C-PCM": 85.9}, {"member": "SiF₃–N(SiH₃)₂", "ωB97M-V": 96.1, "PBE0-D3(BJ)": 93.2, "r²SCAN-D4": 85.1, "LC-ωPBE-D3(BJ)": 94.1, "CCSD(T)": 107.8, "ωB97M-V in C-PCM": 99.4}], "agreement": {"margin": 4.0, "all methods": {"on_each_member's_sign": {"agree": 2, "disagree": 0}, "on_each_pair's_order": {"agree": 1, "disagree": 0}}, "PBE0-D3(BJ) against ωB97M-V": {"on_each_member's_sign": {"agree": 2, "disagree": 0}, "on_each_pair's_order": {"agree": 1, "disagree": 0}, "mean_difference": -3.0, "mean_absolute_difference_as_percent_of_the_mean_size": 3.4, "mean_absolute_difference_in_changes_between_members_as_percent_of_their_mean_size": 1.4}, "r²SCAN-D4 against ωB97M-V": {"on_each_member's_sign": {"agree": 2, "disagree": 0}, "on_each_pair's_order": {"agree": 1, "disagree": 0}, "mean_difference": -11.0, "mean_absolute_difference_as_percent_of_the_mean_size": 12.3, "mean_absolute_difference_in_changes_between_members_as_percent_of_their_mean_size": 0.0}, "LC-ωPBE-D3(BJ) against ωB97M-V": {"on_each_member's_sign": {"agree": 2, "disagree": 0}, "on_each_pair's_order": {"agree": 1, "disagree": 0}, "mean_difference": -1.9, "mean_absolute_difference_as_percent_of_the_mean_size": 2.1, "mean_absolute_difference_in_changes_between_members_as_percent_of_their_mean_size": 1.4}, "CCSD(T) against ωB97M-V": {"on_each_member's_sign": {"agree": 2, "disagree": 0}, "on_each_pair's_order": {"agree": 1, "disagree": 0}, "mean_difference": 10.9, "mean_absolute_difference_as_percent_of_the_mean_size": 12.2, "mean_absolute_difference_in_changes_between_members_as_percent_of_their_mean_size": 11.6}, "ωB97M-V in C-PCM against ωB97M-V": {"on_each_member's_sign": {"agree": 2, "disagree": 0}, "on_each_pair's_order": {"agree": 1, "disagree": 0}, "mean_difference": 3.45, "mean_absolute_difference_as_percent_of_the_mean_size": 3.9, "mean_absolute_difference_in_changes_between_members_as_percent_of_their_mean_size": 2.2}}}, {"quantity": "the free energy of the whole reaction with the neutral reagent, between separate molecules with no explicit water at 25 °C, in kJ/mol", "methods_and_checks": ["Each cluster is a free molecule, whose name gives the bond that breaks after a dash, or as atoms 1 and 2 of its SMILES, and one step's rate isn't a film's etch rate. The functionals' values are def2-TZVPD single points by PySCF 2.15.1, in SMD water unless another continuum is named, on B3LYP-D4's structures, which a learned potential proposed, and with B3LYP-D4's vibrations. Any CCSD(T) is Psi4 1.11's DLPNO, with MP2's correction to the basis limit and ωB97M-V's solvation. The separate reactants are the cluster alone, and the etchant with its waters, each at 1 mol/L but for water, which is pure.", "Against eight measured equilibria, ωB97M-V's net reactions are 28 kJ/mol (109%) too favourable for the four in which HF replaces a borate's OH, and 6 (47%) off on average for the rest.", "Against the NBS tables (Wagman et al., J. Phys. Chem. Ref. Data 11, Suppl. 2, 1982), ωB97M-V in SMD hydrates a lone HF 14 kJ/mol (43%) too weakly, and a water 4 kJ/mol (16%) too strongly, which by itself makes the side with HF too high."], "members": [{"member": "SiF₃–NHSiH₃", "ωB97M-V": -42.2, "PBE0-D3(BJ)": -39.2, "r²SCAN-D4": -49.1, "LC-ωPBE-D3(BJ)": -36.0, "CCSD(T)": -45.0, "ωB97M-V in C-PCM": -45.2}, {"member": "SiF₃–N(SiH₃)₂", "ωB97M-V": -50.0, "PBE0-D3(BJ)": -47.3, "r²SCAN-D4": -57.0, "LC-ωPBE-D3(BJ)": -43.2, "CCSD(T)": -53.4, "ωB97M-V in C-PCM": -51.4}], "agreement": {"margin": 4.0, "all methods": {"on_each_member's_sign": {"agree": 2, "disagree": 0}, "on_each_pair's_order": {"agree": 1, "disagree": 0}}, "PBE0-D3(BJ) against ωB97M-V": {"on_each_member's_sign": {"agree": 2, "disagree": 0}, "on_each_pair's_order": {"agree": 1, "disagree": 0}, "mean_difference": 2.85, "mean_absolute_difference_as_percent_of_the_mean_size": 6.2, "mean_absolute_difference_in_changes_between_members_as_percent_of_their_mean_size": 3.8}, "r²SCAN-D4 against ωB97M-V": {"on_each_member's_sign": {"agree": 2, "disagree": 0}, "on_each_pair's_order": {"agree": 1, "disagree": 0}, "mean_difference": -6.95, "mean_absolute_difference_as_percent_of_the_mean_size": 15.1, "mean_absolute_difference_in_changes_between_members_as_percent_of_their_mean_size": 1.3}, "LC-ωPBE-D3(BJ) against ωB97M-V": {"on_each_member's_sign": {"agree": 2, "disagree": 0}, "on_each_pair's_order": {"agree": 1, "disagree": 0}, "mean_difference": 6.5, "mean_absolute_difference_as_percent_of_the_mean_size": 14.1, "mean_absolute_difference_in_changes_between_members_as_percent_of_their_mean_size": 7.7}, "CCSD(T) against ωB97M-V": {"on_each_member's_sign": {"agree": 2, "disagree": 0}, "on_each_pair's_order": {"agree": 1, "disagree": 0}, "mean_difference": -3.1, "mean_absolute_difference_as_percent_of_the_mean_size": 6.7, "mean_absolute_difference_in_changes_between_members_as_percent_of_their_mean_size": 7.7}, "ωB97M-V in C-PCM against ωB97M-V": {"on_each_member's_sign": {"agree": 2, "disagree": 0}, "on_each_pair's_order": {"agree": 1, "disagree": 0}, "mean_difference": -2.2, "mean_absolute_difference_as_percent_of_the_mean_size": 4.8, "mean_absolute_difference_in_changes_between_members_as_percent_of_their_mean_size": 20.5}}}]}